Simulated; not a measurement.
{"formula": "BaCaSn3", "space_group": "Cmcm", "property": "Bader charges", "method": {"name": "r²SCAN, with Bader's analysis of the density", "program": "our DFT code", "known_error": "In our tests on over 100 crystals, our DFT code's and VASP's mean charges of an element differed by 0.01 e in the median, and by about 0.3 e at most, in perchlorates, where our DFT code's match a calculation with all the electrons."}, "notes": ["Sites are numbered by element in the order of the structure's list, and are given only where an element's atoms differ by 0.05 e or more.", "A Bader charge is not an oxidation state: in a salt it's usually smaller, and in an alloy it also counts how the atoms share the space.", "Our own script averages the atoms' charges, and gives any maximum of the density on a bond between two like atoms of a non-metal or metalloid to those atoms.", "Electrons between the atoms, as in an electride, count as an atom's unless the density has a maximum there.", "The values leave out spin–orbit coupling."], "caution": "The crystal's structure or ground state is in some doubt; see the notes after the results.", "values": {"mean_charges_e": {"Ba": 1.27, "Ca": 1.38, "Sn": -0.88}, "charges_of_unlike_sites_e": {"Sn1": -0.86, "Sn2": -0.6, "Sn3": -1.19}, "mean_basin_volumes_Å3": {"Ba": 30.3, "Ca": 16.5, "Sn": 41.4}}, "structure": {"cell": {"a": 4.906, "b": 30.669, "c": 4.545}, "sites": [["Ba", "4c", 0, 0.0806, 0.25], ["Ca", "4c", 0, 0.7954, 0.25], ["Sn", "4c", 0, 0.3695, 0.25], ["Sn", "4c", 0, 0.4721, 0.25], ["Sn", "4c", 0, 0.6902, 0.25]], "relaxed_in": "r²SCAN", "starting_structure": "a calculated one from the Alexandria database"}, "ground_state": {"method": "r²SCAN", "program": "our DFT code", "energy_above_hull_meV_per_atom": 58, "magnetic_order": "none"}, "notes_on_the_results": {"notes": ["The remaining notes are on the crystal's structure and ground state.", "Another structure of this formula, a measured one (COD 4308071) in space group Cmce, lies 46 meV per atom below the crystal."]}, "run_times": {"this_property": ["Our DFT code, r²SCAN single point with Bader charges (10 atoms, 288 k-points): 67 s on 4 vCPUs (Intel Xeon)."]}}